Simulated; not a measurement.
{"formula": "NbFe6Al5", "space_group": "Immm", "property": "surface energy and work function", "of": {"face": "(0 0 1)", "termination": "Fe2Al2, with NbFe2Al at 2.12 Å beneath it as cut"}, "method": {"name": "r²SCAN on a slab", "program": "dft", "known_error": "In our r²SCAN tests on four faces of Fe and Ni, work functions were 0.25 to 1.0 eV too low, and Fe's mean surface energy matched measurement; other magnets' are untested."}, "notes": ["The slab was started in the crystal's magnetic order, and no other was tried at the face.", "The surface stress is rough: in our test on one face of a metal, it went from 0.8 to 1.9 N/m with the mesh and the thickness.", "The moments are sizes, for each element's outermost atoms, however deep those lie. Each is within a sphere whose radius is about 0.4 of its atom's shortest bond, so a change in that bond at the face changes the value by that alone.", "The cut breaks 32.9 Fe–Al (2.54 to 2.55 Å), 16.5 Al–Al (2.99 Å) and 16.5 Fe–Fe (2.97 Å) bonds per nm², for the two new faces together.", "The slab is bare and stoichiometric. A learned potential (PET-OMat) chose its cut and starting positions, from which r²SCAN relaxed it. A reconstruction may have been missed, and no other thickness was tried.", "The remaining notes are on the crystal's structure and ground state.", "r²SCAN puts the magnetic metals Cr, Fe and Co too low in energy beside many of their compounds, so one that has been made can seem unstable, most of all where that element is among its competing phases.", "r²SCAN can give a metal moments that are too large, or that the real one lacks, and can choose the wrong order."], "structure": {"cell": {"a": 4.233, "b": 5.739, "c": 12.652}, "sites": [["Nb", "2a", 0, 0, 0], ["Fe", "4h", 0, 0.2344, 0.5], ["Fe", "8l", 0, 0.2634, 0.1677], ["Al", "2d", 0.5, 0, 0.5], ["Al", "4i", 0, 0, 0.3287], ["Al", "4j", 0.5, 0, 0.162]], "relaxed_in": "r²SCAN", "starting_structure": "a calculated one from the Alexandria database", "slab": {"atoms": 24, "thickness_A": 12.7, "surface_cell": {"a": 4.23, "b": 5.74, "gamma": 90.0}}}, "values": {"surface_energy_J_per_m2": 1.76, "work_function_eV": 4.81, "tensile_surface_stress_averaged_over_directions_N_per_m": 0.9, "outer_atoms_move_out_from_slab_middle_A": {"Al": 0.04, "Fe": 0.08}, "moment_within_spheres_of_topmost_atoms_μB": {"Fe": 2.76}, "their_moment_within_spheres_in_the_crystal_μB": {"Fe": 2.1}}, "ground_state": {"method": "r²SCAN", "program": "dft", "energy_above_hull_meV_per_atom": 116, "magnetic_order": "antiferromagnetic"}, "run_times": {"this_property": ["The learned potential PET-OMat, first guess at the structure, which DFT may not use (24 atoms): 10 s on 4 vCPUs (AMD EPYC).", "The learned potential PET-OMat, screening and relaxations of candidate slabs, 4 runs: from 32 s (at most 96 atoms, 1 face) to 4.0 min (at most 96 atoms, 9 faces) on 16 vCPUs, summing to 9.0 min.", "r²SCAN relaxation in a fixed cell, 4 runs (spin-polarised, cell with vacuum): from 48 s (24 atoms, 63 k-points, 6 steps) to 4.8 min (72 atoms, 21 k-points, 9 steps) on 16 vCPUs (AMD EPYC), summing to 11 min.", "r²SCAN single point, 7 runs (spin-polarised): from 44 s (24 atoms, 800 k-points) to 3.7 min (72 atoms, 50 k-points, cell with vacuum) on 16 vCPUs, summing to 12 min.", "Together these used 8.7 vCPU-hours.", "These runs were for 4 cuts of its faces together."]}}